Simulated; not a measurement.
{"formula": "Sc6GeP2Se3", "space_group": "C2/m", "property": "Bader charges", "method": {"name": "r²SCAN, with Bader's analysis of the density", "program": "our DFT code", "known_error": "In our tests on over 100 crystals, our DFT code's and VASP's mean charges of an element differed by 0.01 e in the median, and by about 0.3 e at most, in perchlorates, where our DFT code's match a calculation with all the electrons."}, "notes": ["A Bader charge is not an oxidation state: in a salt it's usually smaller, and in an alloy it also counts how the atoms share the space.", "Our own script averages the atoms' charges, and gives any maximum of the density on a bond between two like atoms of a non-metal or metalloid to those atoms.", "Electrons between the atoms, as in an electride, count as an atom's unless the density has a maximum there."], "structure": {"cell": {"a": 16.784, "b": 3.82, "c": 7.72, "beta": 104.01}, "sites": [["Sc", "4i", 0.1635, 0, 0.0969], ["Sc", "4i", 0.1723, 0, 0.571], ["Sc", "4i", 0.4955, 0, 0.7568], ["Ge", "2a", 0, 0, 0], ["P", "4i", 0.3329, 0, 0.6655], ["Se", "2c", 0, 0, 0.5], ["Se", "4i", 0.3329, 0, 0.1676]], "relaxed_in": "r²SCAN", "starting_structure": "a calculated one from the Alexandria database"}, "values": {"mean_charges_e": {"Sc": 1.66, "Ge": -1.89, "P": -1.89, "Se": -1.42}, "mean_basin_volumes_Å3": {"Sc": 11.1, "Ge": 29.5, "P": 27.9, "Se": 29.4}}, "ground_state": {"method": "r²SCAN", "program": "our DFT code", "energy_above_hull_meV_per_atom": 5, "magnetic_order": "none"}, "run_times": {"this_property": ["Our DFT code, r²SCAN single point with Bader charges (12 atoms, 450 k-points): 20 s on 16 vCPUs (AMD EPYC)."]}}